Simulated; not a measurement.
{"material": "amorphous Tb₂O₃ on Si", "family": "amorphous insulators on silicon, germanium and other cubic channels", "design": {"channel": "Si", "host": "Tb", "guest": null, "share": 0.2, "nitrogen": 0}, "what": "one periodic stack of partly crystallised Tb₂O₃ and Si(001), with two interfaces", "formula": "Tb42O79Si88", "method": "A stack is periodic, with two abrupt interfaces on Si(001), and has no native oxide, interlayer, hydrogen or fixed charge. The insulator has just enough extra anions to take the electrons of the faces' cut bonds. The insulator was melted and quenched between the faces by the learned potential PET-MAD, with every mass set to 25 u, under restraints that keep the channel whole, its back bonds free of anions, the anions apart and the film unpolarised. Then r²SCAN relaxed it for up to about eight steps at one k-point, with the channel's inner planes held, and lined up the two sides by the potentials at their atoms. The insulator's edges are medians over 6 cells of the glass alone, which PET-MAD quenched and r²SCAN relaxed. They are from PBE0 with 1/ε∞ of exact exchange, in one snapshot of PET-MAD's zero-point and 300 K vibrations. The channel's edges are HSE06's at r²SCAN's lattice, with the valence edge raised as spin–orbit coupling raises r²SCAN's. The code is our DFT code, but for the channel's lattice and spin–orbit shift and the glass's ε∞, which are VASP's.", "check_against_measurements": {"summary": "This method failed its check, against internal photoemission from one group on 12 channels and photoemission from seven groups on silicon. Between channels, a change in the insulator's conduction edge over the channel's valence edge was 0.68 eV off (root mean square), where 0.5 was allowed and predicting no change gives 0.70. A change of insulator was 0.69 eV off for electrons, against 0.64, and 0.87 for holes, against 0.92. Without silica, both were about twice as far off as predicting no change. Against internal photoemission, the conduction edges of insulators other than silica lay 0.5 eV too low on silicon, on average, and 0.5 eV too high on germanium. Barriers for holes were 0.7 eV too high on average, and Al₂O₃'s and HfO₂'s on silicon 0.9 to 2.3 eV too high. Nine of the alloy channels weren't compared, SiGe among them. The channel's gap, which the barrier for electrons subtracts, is unchecked, as are the density, the permittivity and the bonds.", "properties": {}}, "known_limit": "Where our DFT code holds a lanthanide's 4f shell in the core, it uses pslibrary's PAW files with an added f projector. That projector was set by agreement with VASP, so a repeat in VASP isn't wholly independent.", "caveats": ["The potential feels no long-range field, and it sets where the ions near the interface end up, and so the interface's dipole. Melting eight pairs again in r²SCAN moved their mean barriers by up to 0.7 eV, and the standard errors leave that out.", "A stack has a gap if r²SCAN gives it over 0.3 eV at its one k-point. The others are averaged in, and the mean is unsound if they are the majority.", "The learned potential treated Tb as Y. DFT has Tb with its 4f shell in the core, so the edges leave out any 4f levels.", "By our own rule, a cell is partly crystallised if its cations' strongest Bragg peak is over half a perfect crystal's. Glassy ones have 0.15 to 0.4 of it, and some lie between.", "The hybrid's gaps of these glasses can miss those of real films by about 2 eV either way. Silica's is 9.9 eV against a measured 8.9 (Afanas'ev and Stesmans, 2000)."], "this_stack": {"electron_barrier_ev": 1.147, "hole_barrier_ev": 2.894, "r2scan_gap_at_one_k_point_ev": 1.259}, "mean_of_all_stacks": {"electron_barrier_ev": 1.455, "hole_barrier_ev": 2.587, "percent_with_a_gap": 100.0}, "partly_crystallised": true, "strongest_bragg_peak_of_the_cations": 0.695, "mean_atom_of_the_channel_faces": {"bonds_to_insulator_anions": 2.0, "bonds_to_insulator_cations": 0.0, "bonds_along_the_face": 0.0, "share_with_under_four_bonds": 0.0}, "largest_force_left_ev_angstrom": 0.103, "quench_ps": 13.8, "structure_from_learned_potential": {"lattice_angstrom": [[10.88, 0.0, 0.0], [0.0, 10.88, 0.0], [0.0, 0.0, 31.111]], "sites_fractional": [["Si", 0.0239, 0.0078, 0.438], ["Si", 0.2271, 0.2315, 0.4383], ["Si", 0.0092, 0.5224, 0.4381], ["Si", 0.2279, 0.7239, 0.4347], ["Si", 0.5027, 0.0261, 0.4372], ["Si", 0.7325, 0.2125, 0.4377], ["Si", 0.5226, 0.5118, 0.4366], ["Si", 0.7184, 0.7401, 0.4317], ["Si", 0.1161, 0.3744, 0.3961], ["Si", 0.3691, 0.1328, 0.3923], ["Si", 0.1277, 0.8713, 0.3922], ["Si", 0.3705, 0.6122, 0.3938], ["Si", 0.6309, 0.3667, 0.3949], ["Si", 0.877, 0.1133, 0.3942], ["Si", 0.6083, 0.8812, 0.3921], ["Si", 0.8704, 0.6288, 0.3932], ["Si", 0.9952, 0.2479, 0.3509], ["Si", 0.2509, 0.9994, 0.3494], ["Si", 0.998, 0.7509, 0.3493], ["Si", 0.2454, 0.4919, 0.3501], ["Si", 0.5, 0.2528, 0.3496], ["Si", 0.7477, 0.9959, 0.3497], ["Si", 0.4917, 0.7455, 0.3499], ["Si", 0.75, 0.497, 0.3502], ["Si", 0.125, 0.125, 0.306], ["Si", 0.375, 0.375, 0.306], ["Si", 0.125, 0.625, 0.306], ["Si", 0.375, 0.875, 0.306], ["Si", 0.625, 0.125, 0.306], ["Si", 0.875, 0.375, 0.306], ["Si", 0.625, 0.625, 0.306], ["Si", 0.875, 0.875, 0.306], ["Si", 0.0, 0.0, 0.2623], ["Si", 0.25, 0.25, 0.2623], ["Si", 0.0, 0.5, 0.2623], ["Si", 0.25, 0.75, 0.2623], ["Si", 0.5, 0.0, 0.2623], ["Si", 0.75, 0.25, 0.2623], ["Si", 0.5, 0.5, 0.2623], ["Si", 0.75, 0.75, 0.2623], ["Si", 0.125, 0.375, 0.2186], ["Si", 0.375, 0.125, 0.2186], ["Si", 0.125, 0.875, 0.2186], ["Si", 0.375, 0.625, 0.2186], ["Si", 0.625, 0.375, 0.2186], ["Si", 0.875, 0.125, 0.2186], ["Si", 0.625, 0.875, 0.2186], ["Si", 0.875, 0.625, 0.2186], ["Si", 0.0, 0.25, 0.1749], ["Si", 0.25, 0.0, 0.1749], ["Si", 0.0, 0.75, 0.1749], ["Si", 0.25, 0.5, 0.1749], ["Si", 0.5, 0.25, 0.1749], ["Si", 0.75, 0.0, 0.1749], ["Si", 0.5, 0.75, 0.1749], ["Si", 0.75, 0.5, 0.1749], ["Si", 0.125, 0.125, 0.1311], ["Si", 0.375, 0.375, 0.1311], ["Si", 0.125, 0.625, 0.1311], ["Si", 0.375, 0.875, 0.1311], ["Si", 0.625, 0.125, 0.1311], ["Si", 0.875, 0.375, 0.1311], ["Si", 0.625, 0.625, 0.1311], ["Si", 0.875, 0.875, 0.1311], ["Si", 0.9985, 0.9999, 0.0882], ["Si", 0.2521, 0.2501, 0.087], ["Si", 0.9968, 0.5036, 0.083], ["Si", 0.2495, 0.7506, 0.0866], ["Si", 0.499, 0.0002, 0.0838], ["Si", 0.7462, 0.2547, 0.0863], ["Si", 0.5009, 0.5003, 0.0869], ["Si", 0.7511, 0.7488, 0.0852], ["Si", 0.133, 0.3773, 0.042], ["Si", 0.3708, 0.1277, 0.0391], ["Si", 0.124, 0.8771, 0.0436], ["Si", 0.3754, 0.6257, 0.0432], ["Si", 0.6253, 0.3814, 0.0402], ["Si", 0.871, 0.1246, 0.0454], ["Si", 0.6306, 0.8752, 0.0397], ["Si", 0.8672, 0.6281, 0.0349], ["Si", 0.0168, 0.2306, 0.0052], ["Si", 0.2177, 0.0222, 0.9965], ["Si", 0.9834, 0.7812, 0.9963], ["Si", 0.2763, 0.4848, 0.9956], ["Si", 0.4812, 0.2744, 0.9974], ["Si", 0.7731, 0.9886, 0.996], ["Si", 0.5108, 0.7366, 0.9984], ["Si", 0.7167, 0.5219, 0.9877], ["Tb", 0.567, 0.0337, 0.5389], ["O", 0.9554, 0.0585, 0.615], ["O", 0.6673, 0.4415, 0.7466], ["O", 0.7631, 0.1659, 0.7386], ["Tb", 0.7636, 0.4083, 0.5255], ["O", 0.5746, 0.2309, 0.8049], ["O", 0.8964, 0.7975, 0.7426], ["O", 0.901, 0.8675, 0.5692], ["O", 0.7218, 0.2771, 0.8678], ["O", 0.3283, 0.2261, 0.8435], ["Tb", 0.4561, 0.6102, 0.9111], ["Tb", 0.9172, 0.7401, 0.5187], ["O", 0.8984, 0.37, 0.5699], ["O", 0.0047, 0.4729, 0.878], ["Tb", 0.1123, 0.6242, 0.9047], ["O", 0.4033, 0.8876, 0.8138], ["Tb", 0.7578, 0.637, 0.7319], ["O", 0.134, 0.1113, 0.4534], ["Tb", 0.9387, 0.07, 0.5435], ["O", 0.9541, 0.4753, 0.4834], ["O", 0.2482, 0.1574, 0.6661], ["O", 0.5865, 0.7521, 0.7358], ["O", 0.1748, 0.9588, 0.8599], ["Tb", 0.3633, 0.9034, 0.8986], ["O", 0.152, 0.3699, 0.7923], ["Tb", 0.602, 0.6847, 0.5242], ["O", 0.9899, 0.6968, 0.6476], ["O", 0.2887, 0.7759, 0.4773], ["O", 0.4655, 0.0749, 0.7328], ["O", 0.5321, 0.2257, 0.9526], ["Tb", 0.428, 0.1761, 0.6328], ["O", 0.5418, 0.9952, 0.6288], ["Tb", 0.3833, 0.6671, 0.7199], ["O", 0.7749, 0.4974, 0.6633], ["Tb", 0.526, 0.2437, 0.8857], ["Tb", 0.0692, 0.8592, 0.6155], ["O", 0.4382, 0.9963, 0.4833], ["O", 0.6089, 0.8516, 0.5644], ["O", 0.2473, 0.7378, 0.6119], ["Tb", 0.3489, 0.4156, 0.8111], ["O", 0.7487, 0.7894, 0.4796], ["O", 0.2211, 0.5603, 0.6967], ["O", 0.5599, 0.7587, 0.8797], ["Tb", 0.6805, 0.9228, 0.8922], ["O", 0.3865, 0.6233, 0.7919], ["O", 0.9442, 0.5351, 0.7382], ["Tb", 0.0807, 0.4058, 0.5408], ["O", 0.9861, 0.1567, 0.8783], ["O", 0.9538, 0.3004, 0.9666], ["O", 0.3991, 0.8515, 0.6837], ["Tb", 0.2399, 0.7712, 0.8143], ["O", 0.8593, 0.3455, 0.7972], ["Tb", 0.2586, 0.9741, 0.7127], ["O", 0.5983, 0.622, 0.9755], ["O", 0.2392, 0.9706, 0.948], ["Tb", 0.2619, 0.528, 0.6288], ["O", 0.1691, 0.9213, 0.5537], ["Tb", 0.5849, 0.4503, 0.6347], ["Tb", 0.8923, 0.8336, 0.8141], ["Tb", 0.8509, 0.3531, 0.7218], ["O", 0.4339, 0.6762, 0.5573], ["O", 0.5065, 0.4702, 0.4859], ["O", 0.7775, 0.6092, 0.5469], ["O", 0.5754, 0.2718, 0.6646], ["Tb", 0.4125, 0.3721, 0.5412], ["O", 0.3831, 0.3839, 0.9828], ["Tb", 0.4258, 0.0837, 0.8053], ["O", 0.6991, 0.9293, 0.8177], ["O", 0.2572, 0.4937, 0.5478], ["O", 0.8801, 0.8915, 0.8814], ["O", 0.1064, 0.1965, 0.5534], ["Tb", 0.445, 0.7891, 0.6163], ["O", 0.4114, 0.1541, 0.5592], ["Tb", 0.9147, 0.0053, 0.7185], ["O", 0.0904, 0.4183, 0.6179], ["Tb", 0.6797, 0.4356, 0.8185], ["O", 0.7429, 0.6352, 0.8044], ["O", 0.383, 0.3518, 0.7472], ["O", 0.3883, 0.3715, 0.6139], ["Tb", 0.7842, 0.1471, 0.8103], ["O", 0.7229, 0.0289, 0.9497], ["Tb", 0.7551, 0.9542, 0.6108], ["O", 0.4652, 0.6104, 0.6526], ["Tb", 0.5768, 0.9364, 0.7025], ["O", 0.223, 0.7899, 0.7445], ["Tb", 0.2509, 0.0756, 0.5227], ["O", 0.2819, 0.272, 0.4846], ["O", 0.223, 0.1097, 0.7649], ["Tb", 0.9994, 0.4929, 0.8076], ["O", 0.7974, 0.2555, 0.481], ["Tb", 0.1268, 0.1385, 0.8287], ["O", 0.1112, 0.6322, 0.4509], ["O", 0.7585, 0.4704, 0.942], ["Tb", 0.0721, 0.2152, 0.6312], ["Tb", 0.0262, 0.9851, 0.9152], ["O", 0.0811, 0.9248, 0.6846], ["O", 0.2927, 0.7047, 0.881], ["Tb", 0.5636, 0.7613, 0.8089], ["Tb", 0.5628, 0.2624, 0.7341], ["O", 0.9491, 0.0292, 0.7904], ["O", 0.0432, 0.7548, 0.9491], ["O", 0.8937, 0.8995, 0.982], ["O", 0.7448, 0.0881, 0.5571], ["O", 0.7644, 0.9371, 0.679], ["Tb", 0.2397, 0.701, 0.5406], ["O", 0.5072, 0.0401, 0.8769], ["O", 0.0097, 0.243, 0.6985], ["O", 0.6168, 0.6313, 0.4454], ["O", 0.6204, 0.1152, 0.4528], ["O", 0.101, 0.1167, 0.9832], ["Tb", 0.9158, 0.5427, 0.6128], ["Tb", 0.2005, 0.2856, 0.7291], ["O", 0.0446, 0.6281, 0.5547], ["O", 0.0542, 0.6886, 0.8261], ["O", 0.2506, 0.544, 0.9482], ["O", 0.4428, 0.7879, 0.9553], ["Tb", 0.0617, 0.6965, 0.7123], ["Tb", 0.8835, 0.3342, 0.9064], ["O", 0.9724, 0.9512, 0.4825], ["O", 0.4993, 0.4542, 0.8624], ["O", 0.6007, 0.412, 0.5659]]}, "structure_after_r2scan": {"lattice_angstrom": [[10.88, 0.0, 0.0], [0.0, 10.88, 0.0], [0.0, 0.0, 31.111]], "sites_fractional": [["Si", 0.0201, 0.0153, 0.4401], ["Si", 0.2288, 0.2304, 0.4406], ["Si", 0.0241, 0.5203, 0.4402], ["Si", 0.2193, 0.7432, 0.4391], ["Si", 0.5045, 0.0213, 0.434], ["Si", 0.731, 0.2076, 0.4397], ["Si", 0.5181, 0.519, 0.4361], ["Si", 0.7194, 0.7376, 0.4367], ["Si", 0.1244, 0.3757, 0.3963], ["Si", 0.3704, 0.1351, 0.3927], ["Si", 0.1195, 0.8768, 0.393], ["Si", 0.3702, 0.63, 0.3969], ["Si", 0.6291, 0.3693, 0.3973], ["Si", 0.8758, 0.1175, 0.3947], ["Si", 0.6154, 0.876, 0.3925], ["Si", 0.8742, 0.6273, 0.3976], ["Si", 0.998, 0.2503, 0.3511], ["Si", 0.25, 0.0003, 0.3499], ["Si", 0.9963, 0.7492, 0.3501], ["Si", 0.2513, 0.4993, 0.3513], ["Si", 0.5018, 0.2542, 0.3499], ["Si", 0.75, 0.9963, 0.3498], ["Si", 0.494, 0.748, 0.3495], ["Si", 0.7517, 0.4977, 0.3519], ["Si", 0.125, 0.125, 0.306], ["Si", 0.375, 0.375, 0.306], ["Si", 0.125, 0.625, 0.306], ["Si", 0.375, 0.875, 0.306], ["Si", 0.625, 0.125, 0.306], ["Si", 0.875, 0.375, 0.306], ["Si", 0.625, 0.625, 0.306], ["Si", 0.875, 0.875, 0.306], ["Si", 0.0, 0.0, 0.2623], ["Si", 0.25, 0.25, 0.2623], ["Si", 0.0, 0.5, 0.2623], ["Si", 0.25, 0.75, 0.2623], ["Si", 0.5, 0.0, 0.2623], ["Si", 0.75, 0.25, 0.2623], ["Si", 0.5, 0.5, 0.2623], ["Si", 0.75, 0.75, 0.2623], ["Si", 0.125, 0.375, 0.2186], ["Si", 0.375, 0.125, 0.2186], ["Si", 0.125, 0.875, 0.2186], ["Si", 0.375, 0.625, 0.2186], ["Si", 0.625, 0.375, 0.2186], ["Si", 0.875, 0.125, 0.2186], ["Si", 0.625, 0.875, 0.2186], ["Si", 0.875, 0.625, 0.2186], ["Si", 0.0, 0.25, 0.1749], ["Si", 0.25, 0.0, 0.1749], ["Si", 0.0, 0.75, 0.1749], ["Si", 0.25, 0.5, 0.1749], ["Si", 0.5, 0.25, 0.1749], ["Si", 0.75, 0.0, 0.1749], ["Si", 0.5, 0.75, 0.1749], ["Si", 0.75, 0.5, 0.1749], ["Si", 0.125, 0.125, 0.1311], ["Si", 0.375, 0.375, 0.1311], ["Si", 0.125, 0.625, 0.1311], ["Si", 0.375, 0.875, 0.1311], ["Si", 0.625, 0.125, 0.1311], ["Si", 0.875, 0.375, 0.1311], ["Si", 0.625, 0.625, 0.1311], ["Si", 0.875, 0.875, 0.1311], ["Si", 0.0001, 0.9977, 0.0889], ["Si", 0.2525, 0.2498, 0.0874], ["Si", 0.9979, 0.5022, 0.084], ["Si", 0.2509, 0.7495, 0.0876], ["Si", 0.5, 0.9994, 0.0848], ["Si", 0.7478, 0.2531, 0.0872], ["Si", 0.5017, 0.4994, 0.0874], ["Si", 0.7521, 0.7479, 0.0858], ["Si", 0.1332, 0.3776, 0.0427], ["Si", 0.3727, 0.1257, 0.0406], ["Si", 0.127, 0.8751, 0.0448], ["Si", 0.3759, 0.6258, 0.0442], ["Si", 0.6276, 0.379, 0.0418], ["Si", 0.872, 0.1222, 0.0471], ["Si", 0.6314, 0.8755, 0.041], ["Si", 0.8698, 0.6257, 0.0364], ["Si", 0.0188, 0.2265, 0.0078], ["Si", 0.2214, 0.0194, 0.9988], ["Si", 0.9867, 0.7785, 0.9987], ["Si", 0.2785, 0.4842, 0.9974], ["Si", 0.483, 0.2726, 0.0002], ["Si", 0.7765, 0.9862, 0.998], ["Si", 0.514, 0.7348, 0.0004], ["Si", 0.7194, 0.5187, 0.9911], ["Tb", 0.5759, 0.0064, 0.5313], ["O", 0.9147, 0.0994, 0.6195], ["O", 0.6825, 0.4325, 0.7452], ["O", 0.7778, 0.157, 0.7387], ["Tb", 0.7951, 0.4146, 0.519], ["O", 0.5934, 0.2202, 0.8048], ["O", 0.9194, 0.7826, 0.7425], ["O", 0.924, 0.8955, 0.5723], ["O", 0.7292, 0.2715, 0.8693], ["O", 0.3413, 0.2224, 0.8464], ["Tb", 0.4647, 0.6045, 0.913], ["Tb", 0.928, 0.77, 0.5204], ["O", 0.916, 0.333, 0.5611], ["O", 0.0106, 0.4699, 0.8804], ["Tb", 0.118, 0.626, 0.9046], ["O", 0.4143, 0.8821, 0.8168], ["Tb", 0.7708, 0.6299, 0.7314], ["O", 0.1347, 0.1124, 0.4538], ["Tb", 0.9145, 0.1124, 0.5463], ["O", 0.9843, 0.4566, 0.4856], ["O", 0.2787, 0.1645, 0.6698], ["O", 0.5927, 0.735, 0.737], ["O", 0.1842, 0.9593, 0.8622], ["Tb", 0.3699, 0.8999, 0.8992], ["O", 0.162, 0.3616, 0.7952], ["Tb", 0.6206, 0.6594, 0.5319], ["O", 0.998, 0.6839, 0.6506], ["O", 0.2436, 0.8124, 0.4846], ["O", 0.481, 0.0635, 0.7343], ["O", 0.5336, 0.2234, 0.9554], ["Tb", 0.4483, 0.1627, 0.6289], ["O", 0.5506, 0.9827, 0.6346], ["Tb", 0.3965, 0.6534, 0.7184], ["O", 0.7989, 0.4825, 0.6598], ["Tb", 0.5349, 0.2369, 0.8876], ["Tb", 0.0913, 0.8307, 0.6141], ["O", 0.4354, 0.9791, 0.4779], ["O", 0.6218, 0.8384, 0.5679], ["O", 0.2514, 0.6949, 0.618], ["Tb", 0.3564, 0.4127, 0.8144], ["O", 0.7447, 0.7935, 0.4846], ["O", 0.2335, 0.5119, 0.7005], ["O", 0.5719, 0.7488, 0.8817], ["Tb", 0.6905, 0.9139, 0.8934], ["O", 0.3931, 0.6201, 0.7924], ["O", 0.9557, 0.5194, 0.7395], ["Tb", 0.1116, 0.3547, 0.5385], ["O", 0.9907, 0.155, 0.8779], ["O", 0.951, 0.2907, 0.9691], ["O", 0.4052, 0.8375, 0.6845], ["Tb", 0.2513, 0.7656, 0.8127], ["O", 0.8684, 0.3361, 0.7985], ["Tb", 0.2709, 0.9769, 0.7117], ["O", 0.6016, 0.6187, 0.9793], ["O", 0.2462, 0.9686, 0.9504], ["Tb", 0.2833, 0.4991, 0.6289], ["O", 0.2725, 0.8967, 0.5727], ["Tb", 0.605, 0.4444, 0.6308], ["Tb", 0.9041, 0.8263, 0.8141], ["Tb", 0.8634, 0.3429, 0.7187], ["O", 0.4441, 0.6639, 0.5601], ["O", 0.4718, 0.4735, 0.482], ["O", 0.8165, 0.6076, 0.5502], ["O", 0.592, 0.2653, 0.6624], ["Tb", 0.4293, 0.3577, 0.5371], ["O", 0.3856, 0.3829, 0.9866], ["Tb", 0.4352, 0.0804, 0.8052], ["O", 0.71, 0.9152, 0.8187], ["O", 0.2651, 0.4748, 0.5504], ["O", 0.892, 0.8867, 0.8824], ["O", 0.123, 0.1552, 0.5586], ["Tb", 0.4337, 0.7995, 0.6135], ["O", 0.4279, 0.1342, 0.5542], ["Tb", 0.9268, 0.0043, 0.7174], ["O", 0.1017, 0.3935, 0.6146], ["Tb", 0.6875, 0.4244, 0.8174], ["O", 0.7567, 0.6257, 0.804], ["O", 0.4029, 0.342, 0.7531], ["O", 0.4208, 0.3577, 0.608], ["Tb", 0.7979, 0.1405, 0.8116], ["O", 0.7291, 0.0255, 0.9512], ["Tb", 0.7596, 0.96, 0.6139], ["O", 0.4771, 0.5877, 0.6547], ["Tb", 0.5856, 0.9205, 0.7036], ["O", 0.2275, 0.779, 0.7417], ["Tb", 0.2633, 0.0353, 0.5221], ["O", 0.271, 0.2678, 0.4895], ["O", 0.2419, 0.1012, 0.7672], ["Tb", 0.0065, 0.4833, 0.8097], ["O", 0.801, 0.237, 0.4844], ["Tb", 0.1388, 0.1403, 0.8279], ["O", 0.1202, 0.6326, 0.4555], ["O", 0.7607, 0.4666, 0.9453], ["Tb", 0.0856, 0.1849, 0.6356], ["Tb", 0.0367, 0.9864, 0.915], ["O", 0.097, 0.9586, 0.674], ["O", 0.3033, 0.6997, 0.8814], ["Tb", 0.5736, 0.7515, 0.8102], ["Tb", 0.5769, 0.2514, 0.7326], ["O", 0.9607, 0.019, 0.7904], ["O", 0.0468, 0.7502, 0.9519], ["O", 0.8954, 0.8952, 0.9858], ["O", 0.7222, 0.0946, 0.5606], ["O", 0.7762, 0.9187, 0.6822], ["Tb", 0.2546, 0.6789, 0.5407], ["O", 0.5195, 0.0334, 0.8788], ["O", 0.0287, 0.2311, 0.7027], ["O", 0.6257, 0.6223, 0.4526], ["O", 0.6194, 0.1087, 0.4551], ["O", 0.1052, 0.1146, 0.9862], ["Tb", 0.9397, 0.5346, 0.6089], ["Tb", 0.2177, 0.3023, 0.7271], ["O", 0.0598, 0.6754, 0.5612], ["O", 0.0666, 0.6806, 0.8286], ["O", 0.2538, 0.5414, 0.9496], ["O", 0.4499, 0.7856, 0.9566], ["Tb", 0.0742, 0.667, 0.7136], ["Tb", 0.8881, 0.3317, 0.9081], ["O", 0.9746, 0.9679, 0.4873], ["O", 0.51, 0.449, 0.8637], ["O", 0.6207, 0.4448, 0.557]]}, "definitions": "The barrier for holes is the channel's valence edge less the insulator's, and that for electrons is the insulator's conduction edge less the channel's. By our own rule, the glass's valence edge passes over one filled level for every 20 anions, which in oxides usually puts it 0.2 to 0.7 eV under the highest, and with nitrogen can put it further. Its conduction edge passes over up to as many empty levels that are spread over fewer than ten atoms.", "run_times": ["r²SCAN and HSE06 on the channel's crystal in our DFT code (8 atoms): 26 s on 16 vCPUs (Intel Xeon).", "melt, quench and vibrations of the glass with PET-MAD, 6 runs (95 atoms): 2,027 to 2,539 s each on 4 vCPUs (AMD EPYC).", "r²SCAN relaxation of the glass in our DFT code, 6 runs (95 atoms): 109 to 561 s each on 16 vCPUs (AMD EPYC, Intel Xeon).", "levels of the glass in our DFT code, once with HSE06 and twice with dielectric-dependent PBE0, 6 runs (95 atoms): 208 to 405 s each on 16 vCPUs (AMD EPYC).", "melt and quench of the insulator on the channel with PET-MAD, 10 runs (209 atoms): 478 to 1,571 s each on 16 vCPUs (AMD EPYC, Intel Xeon).", "r²SCAN relaxation of the stack in our DFT code, 10 runs (209 atoms): 155 to 253 s each on 16 vCPUs (AMD EPYC, Intel Xeon)."]}